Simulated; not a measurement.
{"formula": "Sc4Mg3In2", "space_group": "P-3m1", "property": "plasma frequency and Fermi velocity", "method": {"name": "r²SCAN", "program": "The DFT code and BoltzTraP2 26.3.1", "known_error": "In our tests on 28 metals, its plasma frequencies missed the measured ones by 13% in the median and were mostly too high, most of all in the magnets Fe and FeSn, at 1.7 and 2.6 times the measured."}, "notes": ["BoltzTraP2 interpolated the bands from 303 irreducible k-points. The sums over the Fermi surface are at 300 K, without spin–orbit coupling. The plasma frequency is Drude's, unscreened. All electrons are taken to have one mean free path λ, which isn't calculated. Correlations that make electrons heavier are left out."], "values": {"plasma_frequency_eV": 2.25, "rms_fermi_velocity_1e5_m_per_s": 3.12, "resistivity_times_mean_free_path_1e-16_ohm_m2": 31.3, "lowest_plasma_frequency_eV": 2.18, "highest_plasma_frequency_eV": 2.37, "resistivity_times_mean_free_path_along_best_axis_1e-16_ohm_m2": 28.9, "resistivity_times_mean_free_path_along_worst_axis_1e-16_ohm_m2": 32.6}, "structure": {"cell": {"a": 4.993, "c": 9.55}, "sites": [["Sc", "2c", 0, 0, 0.3276], ["Sc", "2d", "1/3", "2/3", 0.1291], ["Mg", "1a", 0, 0, 0], ["Mg", "2d", "1/3", "2/3", 0.4843], ["In", "2d", "1/3", "2/3", 0.8048]], "relaxed_in": "r²SCAN", "starting_structure": "a calculated one from the Alexandria database"}, "ground_state": {"method": "r²SCAN", "program": "dft", "energy_above_hull_meV_per_atom": 45, "magnetic_order": "none"}, "notes_on_the_results": {"notes": ["The plasma frequency is 2.18 eV in the ab plane and 2.37 along c, with a root mean square of 2.25. On their own k-mesh, these sums have 0.45 states per eV and atom at the Fermi level.", "The resistivity times λ is 32.6 × 10⁻¹⁶ Ω m² in the ab plane and 28.9 along c, with a harmonic mean of 31.3."]}, "run_times": {"this_property": ["r²SCAN single point with band energies (9 atoms, 243 k-points, bands at 54 k-points): 12 s on 4 vCPUs (AMD EPYC).", "r²SCAN single point with band energies, 4 runs (9 atoms, 243 k-points): from 7 s (bands at 119 k-points) to 16 s (bands at 320 k-points) on 16 vCPUs (AMD EPYC), summing to 47 s.", "BoltzTraP2, band interpolation and Boltzmann transport, 3 runs (9 atoms, 7 bands): from 4 s (54 irreducible k-points) to 4 s (303 irreducible k-points) on 4 vCPUs (AMD EPYC), summing to 12 s.", "Together these used 14 vCPU-minutes."]}}